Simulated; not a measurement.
{"material": "amorphous Sn₃₇Ga₃₅In₂₈ oxide", "family": "amorphous oxide semiconductors", "design": {"base": "In", "second": "Sn", "second_percent": 37, "third": "Ga", "third_percent": 35, "fourth": null, "fourth_percent": 0}, "nominal_atomic_percent": {"Ga": 13.04, "In": 10.43, "O": 62.76, "Sn": 13.78}, "method": "One cell of this glass, which learned potentials quenched from the melt and DFT then relaxed. One cell's values scatter about the glass's. Springs kept the hot anions from pairing. So fast a quench leaves more disorder than a real glass has, and the composition may really crystallise or unmix. VASP then calculated the cells in r²SCAN+rVV10 at one k-point, without spin. A cell counts as relaxed if no force is over 0.15 eV/Å. A learned potential proposes how the ions follow a strain or a field, and directions in which it slides are pinned. That can leave one cell's modulus a fifth too high. The moduli are Voigt's averages, an upper bound. Neighbours are counted within 1.32 times the cation's usual distance to its three nearest anions, and their means are over the cations. The mean bond length averages each kind of bond's median. The formation energy is from the elements' crystals and molecules, whose runs had their own cutoff and k-meshes, with no correction. The electrons' responses are plain r²SCAN's. ε∞ is from our DFT code, by perturbation theory on a 3×3×3 mesh, with the cells as VASP had relaxed them. The ions' part of κ is VASP's, with Born charges from a finite field at one k-point. The spectrum is VASP's, of independent electrons on a 3×3×3 mesh, with the empty bands raised by HSE06's shift. Tauc's line is fitted where α is 30,000 to 200,000 per cm, and no gap is given where it ends well below the cells' lowest transitions. The index is at 633 nm, from our DFT code's ε∞, with that spectrum's dispersion.", "check_against_measurements": {"summary": "Against measurements on dense films and bulk glasses of oxides and oxynitrides, this method's mean error, and its root-mean-square error in a change, were: density 1% low and 5% (45 cases); Young's modulus 18% low and 21% (29 cases); index 1% high and 3% (34 cases); dielectric constant κ 3% low and 37% (76 cases); Tauc gap 13% low and 23% (31 cases, and 1 with no value). Over amorphous materials of all sorts, they were 1% high and 2% for 50 bond lengths, and 1% high and 13% for 53 coordination numbers. No formation energy or thermal conductivity was compared. Those cases had ε∞ from VASP's finite field at one k-point, so the index and κ with our DFT code's ε∞ haven't been compared with measurements.", "properties": {"density": {"bar": "met", "least_change_taken_as_resolved": "12%"}, "Young's modulus": {"bar": "missed, with an error in a change of 21% (23% among films), against a bar of 11% and 64% for predicting no change", "least_change_taken_as_resolved": "26%"}, "refractive index": {"bar": "missed, with an error in a change of 4.1% among films, against a bar of 3.5% and 19% for predicting no change", "least_change_taken_as_resolved": "7%"}, "dielectric constant κ": {"bar": "missed, with an error in a change of 37% (45% among films), against a bar of 15% and 90% for predicting no change", "least_change_taken_as_resolved": "57%"}, "mean bond length": {"bar": "missed, with an error in a change of 2.7% among films, against a bar of 2% and 22% for predicting no change", "least_change_taken_as_resolved": "4%"}, "mean coordination number": {"bar": "missed, with an error in a change of 13% (15% among films), against a bar of 10% and 69% for predicting no change", "least_change_taken_as_resolved": "17%"}}}, "atoms_in_the_cell": {"Ga": 14, "In": 10, "O": 64, "Sn": 14}, "density_g_per_cm3": 6.276, "youngs_modulus_gpa": 119.094, "mean_coordination": 5.316, "mean_bond_length_angstrom": 2.042, "formation_energy_ev_per_atom": -1.843, "static_dielectric_constant": 15.741, "refractive_index": 2.088, "bulk_modulus_gpa": 119.251, "shear_modulus_gpa": 44.653, "electronic_dielectric_constant": 4.161, "hse06_gap_between_levels_at_gamma_ev": 2.52, "failures": [], "structure_from_the_learned_potential": {"cubic_cell_side_angstrom": 10.836, "positions_angstrom": {"Ga": [[2.815, 6.159, 8.097], [9.074, 6.378, 3.847], [0.715, 8.234, 0.807], [9.936, 4.319, 0.902], [4.786, 1.213, 5.967], [4.686, 6.02, 0.035], [5.0, 3.781, 9.104], [7.367, 4.81, 10.441], [1.869, 4.314, 10.771], [2.665, 1.848, 8.823], [6.346, 7.237, 2.538], [3.31, 8.595, 1.195], [5.31, 0.528, 9.079], [2.463, 9.428, 9.023]], "In": [[10.725, 6.124, 6.183], [3.301, 0.884, 0.762], [4.206, 9.585, 3.96], [10.798, 10.171, 3.886], [2.186, 1.639, 3.543], [7.5, 0.244, 5.008], [10.543, 0.233, 7.952], [10.781, 3.785, 8.361], [2.136, 3.515, 6.02], [7.269, 5.825, 6.984]], "O": [[0.333, 0.444, 9.893], [8.284, 3.312, 0.227], [5.421, 0.726, 0.212], [7.806, 7.509, 8.174], [10.511, 9.237, 1.919], [1.393, 2.258, 7.633], [1.386, 3.738, 3.877], [10.003, 8.87, 8.235], [6.119, 5.169, 4.796], [3.326, 2.015, 5.287], [5.462, 0.289, 4.468], [0.336, 1.322, 4.496], [1.33, 0.85, 1.735], [8.731, 6.862, 5.656], [3.793, 10.093, 2.037], [1.592, 10.035, 7.507], [4.591, 7.833, 0.214], [2.749, 2.66, 10.461], [6.913, 1.519, 9.157], [0.04, 6.268, 4.016], [5.063, 7.655, 3.729], [2.047, 9.998, 4.34], [8.509, 2.051, 4.413], [6.442, 2.09, 6.065], [1.655, 4.917, 8.996], [5.447, 6.829, 6.729], [3.36, 5.036, 0.911], [8.18, 7.391, 2.686], [9.008, 10.779, 6.522], [3.375, 0.221, 9.484], [3.557, 8.045, 8.409], [10.096, 2.806, 2.076], [5.825, 5.695, 1.687], [2.034, 7.501, 1.957], [4.88, 10.82, 7.302], [5.982, 9.524, 9.031], [6.404, 2.929, 2.6], [0.099, 3.283, 10.476], [8.983, 5.681, 10.83], [6.532, 8.92, 1.548], [3.674, 4.964, 3.548], [6.911, 9.201, 6.051], [5.662, 3.631, 0.056], [4.385, 2.36, 8.19], [9.497, 2.171, 8.141], [3.841, 8.779, 5.842], [0.062, 4.025, 6.072], [8.093, 4.047, 6.279], [0.404, 7.182, 10.27], [8.684, 10.076, 3.626], [10.652, 8.738, 5.462], [2.462, 6.954, 4.651], [3.694, 2.28, 2.282], [8.583, 0.561, 0.948], [4.199, 5.404, 9.176], [3.357, 5.089, 6.56], [9.734, 5.633, 8.054], [6.81, 4.255, 8.58], [8.813, 4.562, 3.636], [2.065, 9.262, 10.816], [8.529, 8.548, 10.701], [1.413, 7.088, 7.168], [0.798, 5.053, 1.399], [6.433, 6.372, 10.123]], "Sn": [[4.718, 3.972, 2.094], [5.259, 8.779, 7.248], [7.179, 3.538, 4.444], [4.344, 6.206, 5.078], [6.547, 8.318, 10.423], [1.82, 8.67, 5.944], [8.791, 8.748, 6.658], [1.782, 5.752, 3.067], [10.577, 1.431, 0.628], [7.665, 2.595, 7.639], [9.522, 7.202, 9.377], [6.982, 1.88, 0.563], [10.252, 3.09, 4.133], [8.513, 9.399, 1.757]]}}, "structure_relaxed_by_dft": {"cubic_cell_side_angstrom": 10.837, "positions_angstrom": {"Ga": [[2.816, 6.159, 8.092], [9.071, 6.376, 3.856], [0.719, 8.233, 0.809], [9.933, 4.318, 0.909], [4.774, 1.23, 5.991], [4.679, 6.026, 0.019], [4.99, 3.764, 9.102], [7.359, 4.81, 10.461], [1.865, 4.312, 10.77], [2.664, 1.834, 8.808], [6.348, 7.227, 2.542], [3.314, 8.6, 1.214], [5.321, 0.505, 9.085], [2.463, 9.417, 9.02]], "In": [[10.719, 6.127, 6.195], [3.298, 0.883, 0.758], [4.216, 9.599, 3.971], [10.797, 10.171, 3.889], [2.19, 1.625, 3.545], [7.493, 0.246, 5.022], [10.577, 0.267, 7.93], [10.767, 3.785, 8.362], [2.124, 3.519, 6.028], [7.301, 5.836, 7.038]], "O": [[0.333, 0.438, 9.89], [8.289, 3.299, 0.221], [5.426, 0.714, 0.224], [7.805, 7.544, 8.19], [10.511, 9.244, 1.923], [1.363, 2.226, 7.629], [1.382, 3.735, 3.88], [10.028, 8.871, 8.236], [6.106, 5.17, 4.705], [3.309, 2.019, 5.291], [5.459, 0.311, 4.47], [0.333, 1.317, 4.5], [1.331, 0.86, 1.727], [8.72, 6.869, 5.662], [3.799, 10.111, 2.048], [1.606, 10.036, 7.491], [4.592, 7.844, 0.212], [2.78, 2.666, 10.443], [6.905, 1.525, 9.159], [0.043, 6.264, 4.023], [5.055, 7.661, 3.723], [2.05, 10.002, 4.334], [8.508, 2.048, 4.424], [6.437, 2.102, 6.073], [1.647, 4.911, 8.983], [5.478, 6.816, 6.713], [3.356, 5.034, 0.909], [8.189, 7.398, 2.684], [9.015, 10.79, 6.529], [3.385, 0.213, 9.483], [3.568, 8.028, 8.411], [10.101, 2.797, 2.082], [5.839, 5.686, 1.664], [2.035, 7.493, 1.968], [4.884, 10.803, 7.301], [5.988, 9.515, 9.034], [6.409, 2.919, 2.593], [0.101, 3.278, 10.476], [8.979, 5.694, 0.007], [6.53, 8.926, 1.555], [3.667, 4.973, 3.541], [6.917, 9.205, 6.056], [5.663, 3.624, 0.056], [4.373, 2.361, 8.139], [9.484, 2.173, 8.144], [3.85, 8.767, 5.844], [0.048, 4.026, 6.082], [8.078, 4.064, 6.275], [0.425, 7.174, 10.263], [8.677, 10.089, 3.629], [10.648, 8.735, 5.458], [2.461, 6.953, 4.659], [3.688, 2.288, 2.278], [8.578, 0.551, 0.956], [4.191, 5.395, 9.168], [3.367, 5.088, 6.551], [9.705, 5.637, 8.065], [6.812, 4.256, 8.588], [8.812, 4.556, 3.628], [2.069, 9.268, 10.822], [8.531, 8.557, 10.708], [1.411, 7.092, 7.173], [0.794, 5.059, 1.401], [6.431, 6.377, 10.095]], "Sn": [[4.715, 3.978, 2.098], [5.271, 8.766, 7.247], [7.179, 3.54, 4.444], [4.352, 6.21, 5.072], [6.548, 8.317, 10.432], [1.824, 8.664, 5.929], [8.803, 8.759, 6.664], [1.779, 5.745, 3.072], [10.572, 1.422, 0.626], [7.656, 2.603, 7.641], [9.529, 7.218, 9.389], [6.975, 1.882, 0.59], [10.25, 3.081, 4.13], [8.513, 9.4, 1.765]]}}, "run_times": ["melt and quench on the learned potential PET-MAD-S 1.6, 6 runs (102 atoms): 2,312 to 3,152 s each on 16 vCPUs (AMD EPYC, Intel Xeon).", "r²SCAN response to a field in our DFT code, 4 runs (102 atoms): 27 to 35 s each on one H100."]}